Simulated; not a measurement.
{"formula": "Li10Zn4O9", "space_group": "P4_2/nmc", "property": "refractive index and optical absorption", "method": {"name": "r²SCAN by independent particles, moved to HSE06's gap, without excitons, local fields, phonons or spin–orbit coupling", "program": "dft", "known_error": "In our tests on 54 crystals with direct gaps over 1.2 eV, it missed the refractive index measured below the gap by 3% on average, while Abbe numbers were about a quarter too high, and absorption near the edge was often only half the measured."}, "notes": ["The remaining notes are on the crystal's structure and ground state.", "The gap in r²SCAN is typically 20 to 30% too narrow, by our tests."], "structure": {"origin_choice": 2, "cell": {"a": 9.666, "c": 4.624}, "sites": [["Li", "4d", 0.25, 0.25, 0.0794], ["Li", "16h", 0.0627, 0.1059, 0.5389], ["Zn", "8g", 0.25, 0.5883, 0.5184], ["O", "2a", 0.75, 0.25, 0.75], ["O", "8f", 0.5765, 0.4235, 0.25], ["O", "8g", 0.25, 0.0924, 0.3191]], "relaxed_in": "r²SCAN", "starting_structure": "a calculated one from the Materials Project"}, "values": {"refractive_index_at_long_wavelengths": 1.74, "electronic_permittivity": 3.04, "refractive_index_at_589_nm": 1.77, "refractive_index_at_589_nm_by_polarisation": {"across c": 1.78, "along c": 1.76}, "birefringence_at_long_wavelengths": 0.02, "birefringence_at_589_nm": 0.021, "abbe_number": 33, "onset_of_direct_absorption_at_1_per_μm_eV": 4.16, "onset_above_band_gap_eV": 0.03, "onset_of_direct_absorption_at_10_per_μm_eV": 4.81, "direct_absorption_at_589_nm_per_μm": 0, "efficiency_of_an_ideal_solar_cell_0.5_μm_thick_by_direct_absorption_percent": 0.0}, "ground_state": {"method": "r²SCAN", "program": "dft", "energy_above_hull_meV_per_atom": 0, "magnetic_order": "none"}, "notes_on_the_results": {"notes": ["Every transition is moved up by 1.18 eV, which makes the least direct gap 4.14 eV, as in HSE06. That is also its band gap.", "The transition across r²SCAN's least direct gap, at Γ, is allowed: its Kane energy 2|p|²/m is 1.04 eV, as a mean over polarisations (0.00 across c and 3.1 along c). Another strong transition lies only 0.04 eV higher, and isn't counted.", "The polarisations' onsets lie close together: their spread, from where one reaches 1 per μm to where all do, is 0.05 eV.", "Up to 11 eV, the mean ε₂, smoothed by 0.1 eV, has peaks of 1.2 at 5.4 eV, 2.9 at 8.5 eV and 3.6 at 10.0 eV.", "The onsets share the error of HSE06's gap. In our tests on crystals other than halides to which it gave 4 to 6 eV, HSE06 missed 14 measured band gaps by 0.4 eV on average, nearly always too narrow, and 28 edges of absorption by as much, either way."]}, "run_times": {"this_property": ["HSE06 single point with band energies (46 atoms, 45 k-points, bands at 5 k-points): 45 s on 16 vCPUs (AMD EPYC).", "r²SCAN single point with independent-particle optics (46 atoms, 54 k-points, 240 bands, k·p interpolation between the k-points): 2.5 min on 4 vCPUs (AMD EPYC).", "r²SCAN single point with independent-particle optics (46 atoms, 54 k-points, 1 k-point for the optics, 64 empty bands): 44 s on 4 vCPUs (AMD EPYC).", "Together these used 25 vCPU-minutes."]}}